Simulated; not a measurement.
{"formula": "Pt2NbGa", "space_group": "P6_3/mmc", "property": "electric field gradients and quadrupole couplings", "method": {"name": "r²SCAN", "program": "dft", "known_error": "These runs use's own PAW data, which differ from the ground state's."}, "notes": ["The gradients are for atoms at rest. Vzz is the tensor's principal value of largest size. A coupling is the size of eQVzz/h, for the isotope's tabulated quadrupole moment Q (Stone, IAEA, INDC(NDS)-0833, 2021).", "Spin–orbit coupling is left out, which can move the gradients at and beside Pt. In our tests it moved some heavy elements' by next to nothing, and Bi's in Bi₂Se₃ by over half.", "We haven't compared a gradient at Pt with measurement, so the known error doesn't cover it."], "caution": "Some of these results are doubtful; see the notes after them.", "values": {"sites": {"Pt": {"Vzz_1e21_V_per_m2": -1.14, "asymmetry": 0.0, "Vzz_axis": "along c (along its bonds to Nb and Pt)"}, "Nb": {"Vzz_1e21_V_per_m2": -11.1, "asymmetry": 0.0, "isotope": "93Nb", "quadrupole_coupling_size_MHz": 85.7, "highest_NQR_line_MHz": 14.3}, "Ga": {"Vzz_1e21_V_per_m2": 11.8, "asymmetry": 0.0, "isotope": "69Ga", "quadrupole_coupling_size_MHz": 48.8, "highest_NQR_line_MHz": 24.4}}}, "structure": {"cell": {"a": 4.255, "c": 8.359}, "sites": [["Pt", "4f", "1/3", "2/3", 0.588], ["Nb", "2c", "1/3", "2/3", 0.25], ["Ga", "2a", 0, 0, 0]], "relaxed_in": "r²SCAN", "starting_structure": "a calculated one from the Alexandria database"}, "ground_state": {"method": "r²SCAN", "program": "dft", "energy_above_hull_meV_per_atom": 65, "magnetic_order": "none"}, "notes_on_the_results": {"notes": ["At Pt, a coarser mesh of k-points changes the gradient by 5%.", "By Löwdin's projections in the DFT code, Pt's d orbitals hold 8.89 electrons, and dxy + dx²−y² − (dxz + dyz)/2 − dz² is +0.03, with z along the axis of Vzz. These counts move charge from anions to cations, so they compare only between sites with like neighbours, and to about 0.03 electron. A positive imbalance makes Vzz more positive, but uneven p orbitals, which aren't counted, often outweigh it.", "The gradient at Pt is what is left of large parts that cancel.", "At Nb and Ga, a coarser mesh of k-points may change the gradient by up to a quarter, or by 0.04 × 10²¹ V/m² where it is small."]}, "run_times": {"this_property": ["r²SCAN single point with electric field gradients (8 atoms, 3,610 k-points): 78 s on 4 vCPUs (Intel Xeon).", "r²SCAN single point with electric field gradients on a coarser k-mesh as a check (8 atoms, 1,800 k-points): 52 s on 4 vCPUs (Intel Xeon).", "r²SCAN single point (8 atoms, 864 k-points): 21 s on 4 vCPUs (Intel Xeon).", "Together these used 10 vCPU-minutes."]}}